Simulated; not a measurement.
{"formula": "Hf2Cu", "space_group": "I4/mmm", "property": "relaxed structure and ground state", "method": {"name": "RPBE", "program": "dft", "in_general": "The crystal is relaxed with density functional theory in a plane-wave PAW code, using RPBE, a GGA functional, with spin. DFT starts from a learned potential's guess (PET-MAD or PET-OMat) where that lies near the starting structure, and from the starting structure too where the guess goes far. A few collinear magnetic orders are tried wherever a moment survives, and the relaxation keeps the starting symmetry unless such an order lowers it. All this is at 0 K, for perfectly ordered crystals, without zero-point energy, spin–orbit coupling, a Hubbard U or long-range dispersion forces."}, "values": {"volume_Å3_per_atom": 19.4, "density_g_per_cm3": 12.0, "formation_energy_eV_per_atom": -0.158, "band_gap_eV": 0.0, "magnetic_order": "none"}, "structure": {"cell": {"a": 3.207, "c": 11.315}, "sites": [["Hf", "4e", 0, 0, 0.3431], ["Cu", "2a", 0, 0, 0]], "relaxed_in": "RPBE", "starting_structure": "a measured one from the Crystallography Open Database", "before_relaxation": {"space_group": "I4/mmm", "cell": {"a": 3.17, "c": 11.133}, "sites": [["Hf", "4e", 0, 0, 0.34], ["Cu", "2a", 0, 0, 0]]}}, "measured": ["Measured at an unlisted temperature: a = 3.170 Å and c = 11.133 Å (Transactions of the Metallurgical Society of AIME 224, 195, 1962; COD 1524980). The relaxed volume is 4.0% larger. In the measured cell, the relaxed fractional coordinates put every atom within 0.04 Å of its measured place."], "notes_on_the_results": {"notes": ["Relaxed Hf₂Cu: space group I4/mmm, 3 atoms in the primitive cell, 19.40 Å³ per atom, 12.00 g/cm³", "Neighbours: Hf has 4 Cu at 2.88 Å and 9 Hf (4 at 3.10, 4 at 3.21 and 1 at 3.55 Å). Cu has 8 Hf at 2.88 Å and 4 Cu at 3.21 Å [distorted cuboctahedron].", "Formation energy: −0.158 eV per atom, from hcp Hf (space group P6_3/mmc) and fcc Cu (space group Fm-3m).", "Magnetism: no moments. No lower state came from starting with parallel spins.", "Band gap (RPBE): none, so it is a metal. The density of states at the Fermi level, averaged over about 0.1 eV, is 0.52 per eV per atom."]}, "run_times": {"this_calculation": ["RPBE single point, 4 runs (3 atoms): from 2 s (147 k-points, spin-polarised) to 11 s (512 k-points, spin-polarised, light settings) on 4 vCPUs, summing to 23 s.", "RPBE relaxation, 2 runs (3 atoms, 6 steps): 24 s (800 k-points) and 62 s (3,888 k-points) on 4 vCPUs.", "RPBE single point with band energies (3 atoms, 800 k-points, bands at 278 k-points): 4 s on 4 vCPUs (AMD EPYC).", "Together these used 7.5 vCPU-minutes."]}}